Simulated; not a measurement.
{"formula": "Nd2TiO5", "space_group": "Pnma", "property": "band gap under pressure", "method": {"name": "r²SCAN, from cells of slightly less and more volume with the shape and atoms relaxed, at 0 K", "program": "our DFT code", "known_error": "In our tests of r²SCAN on nine mostly stiff crystals without moments, the gap's dE/d ln V was on average 1.0 eV from the measured one and its dE/dP 7 meV per GPa, though a soft crystal's error per GPa can be many times that; none of those tests used our PAW files with 4f in the core."}, "notes": ["With 4f held in the core, the band edges are those of the other electrons, and the real crystal may have a 4f level between them.", "The remaining notes are on the crystal's structure and ground state.", "Nd is calculated as trivalent, with its 4f electrons held in the core, so their moment and levels are left out. Its PAW file is pslibrary's, regenerated with an added f projector that was set by agreement with VASP.", "The gap in r²SCAN is usually too narrow, but the 4f levels that are left out, above all Pr's and Tb's, can really lie inside a wide gap, and make the real one narrower still."], "values": {"gap_slope_with_pressure_meV_per_GPa": 11.3, "gap_slope_with_log_volume_eV": -1.54, "least_direct_gap_slope_with_log_volume_eV": -1.56, "hydrostatic_bulk_modulus_GPa": 136}, "structure": {"cell": {"a": 10.756, "b": 3.841, "c": 11.484}, "sites": [["Nd", "4c", 0.1056, 0.25, 0.2198], ["Nd", "4c", 0.1379, 0.25, 0.556], ["Ti", "4c", 0.1828, 0.25, 0.8757], ["O", "4c", 0.0223, 0.25, 0.841], ["O", "4c", 0.223, 0.25, 0.0355], ["O", "4c", 0.2644, 0.25, 0.3784], ["O", "4c", 0.2667, 0.25, 0.7299], ["O", "4c", 0.4913, 0.25, 0.1039]], "relaxed_in": "r²SCAN", "starting_structure": "a measured one from the Crystallography Open Database"}, "ground_state": {"method": "r²SCAN", "program": "our DFT code", "energy_above_hull_meV_per_atom": 0, "band_gap_eV": 3.88, "magnetic_order_without_4f_moments": "none"}, "notes_on_the_results": {"notes": ["With 2% less and more volume (steps of 0.02 in ln V), and the shape and atoms relaxed, the pressure changes by +2.84 and −2.59 GPa, which is a bulk modulus of 136 GPa. Each 1% of volume changes a by 0.43%, b by 0.27% and c by 0.30%.", "The r²SCAN gap changes by +33 meV when squeezed and by −28 meV when stretched, so dE/d ln V is −1.54 eV and dE/dP is 11.3 meV per GPa.", "The least direct gap changes by +32 meV when squeezed and by −31 meV when stretched, so its dE/d ln V is −1.56 eV and its dE/dP is 11.5 meV per GPa."]}, "run_times": {"this_property": ["Our DFT code, r²SCAN relaxation in a fixed cell, 6 runs (32 atoms, 90 k-points): from 29 s (4 steps) to 51 s (6 steps) on 16 vCPUs (AMD EPYC), summing to 3.8 min.", "Our DFT code, r²SCAN single point with band energies, 3 runs (32 atoms, 20 k-points): from 10 s to 13 s (both of those: bands at 26 k-points) on 16 vCPUs (AMD EPYC), summing to 36 s.", "Together these used 70 vCPU-minutes."]}}